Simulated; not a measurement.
{"series": "Interstitials at the perfect screw dislocation (glide set) in 3C-SiC", "what_changes": "the defect", "about": "These values are gathered from the members' own records, and the series may have further members that aren't given here. A pair of members is compared in the methods that have both. The methods disagree on it if two put it in opposite orders, each by more than any stated margin, and it's otherwise too close to tell if one is within that margin. Signs are counted likewise. A percentage is null where the mean size is within the margin. Agreement between methods doesn't show that they're right.", "quantities": [{"quantity": "the binding energy at the best place found, with the Fermi level at mid-gap unless a note says otherwise, in eV (positive for attraction)", "methods_and_checks": ["Plane-wave PAW DFT, on periodic arrays of dislocations 1 to 4 nm apart. r²SCAN relaxed the structures, and the other methods are single points. This kind of calculation missed its small check against measurements. In Si, r²SCAN binds neutral O 44% and neutral B 90% more strongly than measured, and neutral Au 53% more weakly, though measurements average over sites. A weaker check of sites, mostly against images of nitride alloys, passed with 9 of 10: in eight cases in GaN, AlN and diamond (four from one experiment) r²SCAN puts the solute on the observed side of the core, as its size alone would, and in GaN it picks the dislocation that gathers more Al, but not the one that gathers more Mg. Binding energies in other hosts, and the charge levels, are unchecked."], "members": [{"member": "H", "note": "Its charge is +1 at the core and +1 in the perfect crystal.", "r²SCAN": 2.15, "HSE06": 2.07, "dielectric-dependent r²SCAN hybrid": 2.19}, {"member": "He", "r²SCAN": 1.06, "HSE06": 1.03, "dielectric-dependent r²SCAN hybrid": 1.06}, {"member": "Li", "note": "Its charge is +1 at the core and +1 in the perfect crystal.", "r²SCAN": 0.74, "HSE06": 0.71, "dielectric-dependent r²SCAN hybrid": 0.73}, {"member": "B", "note": "Its charge is +1 at the core and +3 in the perfect crystal. Its record lists doubts.", "r²SCAN": 4.99, "HSE06": 4.53, "dielectric-dependent r²SCAN hybrid": 4.97}, {"member": "C", "note": "Its charge is +2 at the core and +1 in the perfect crystal. Its record lists doubts.", "r²SCAN": 3.73, "HSE06": 3.88, "dielectric-dependent r²SCAN hybrid": 3.83}, {"member": "N", "note": "Its charge is 0 at the core and +1 in the perfect crystal.", "r²SCAN": 5.02, "HSE06": 4.76, "dielectric-dependent r²SCAN hybrid": 5.02}, {"member": "O", "r²SCAN": 5.92, "HSE06": 5.77, "dielectric-dependent r²SCAN hybrid": 6.0}, {"member": "F", "note": "Its charge is +1 at the core and +1 in the perfect crystal.", "r²SCAN": 6.2, "HSE06": 6.11, "dielectric-dependent r²SCAN hybrid": 6.28}, {"member": "Na", "note": "Its charge is +1 at the core and +1 in the perfect crystal.", "r²SCAN": 3.6, "HSE06": 3.22, "dielectric-dependent r²SCAN hybrid": 3.55}, {"member": "Al", "note": "Its charge is +1 at the core and +3 in the perfect crystal.", "r²SCAN": 3.71, "HSE06": 3.35, "dielectric-dependent r²SCAN hybrid": 3.61}, {"member": "Si", "note": "Its charge is 0 at the core and +3 in the perfect crystal. Its record lists doubts.", "r²SCAN": 5.44, "HSE06": 5.02, "dielectric-dependent r²SCAN hybrid": 5.53}, {"member": "Ni", "r²SCAN": 2.43, "HSE06": 2.33, "dielectric-dependent r²SCAN hybrid": 2.46}], "agreement": {"margin": 0.03, "all methods": {"on_each_member's_sign": {"agree": 12, "disagree": 0}, "on_each_pair's_order": {"agree": 64, "disagree": 0, "too_close_to_tell": 2}}, "HSE06 against r²SCAN": {"on_each_member's_sign": {"agree": 12, "disagree": 0}, "on_each_pair's_order": {"agree": 64, "disagree": 0, "too_close_to_tell": 2}, "mean_difference": -0.184, "mean_absolute_difference_as_percent_of_the_mean_size": 5.6, "mean_absolute_difference_in_changes_between_members_as_percent_of_their_mean_size": 10.2}, "dielectric-dependent r²SCAN hybrid against r²SCAN": {"on_each_member's_sign": {"agree": 12, "disagree": 0}, "on_each_pair's_order": {"agree": 64, "disagree": 0, "too_close_to_tell": 2}, "mean_difference": 0.02, "mean_absolute_difference_as_percent_of_the_mean_size": 1.3, "mean_absolute_difference_in_changes_between_members_as_percent_of_their_mean_size": 3.3}}}]}